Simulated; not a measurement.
{"formula": "Nb5Rh4Zn", "space_group": "P4/mmm", "property": "electric field gradients and quadrupole couplings", "method": {"name": "r²SCAN", "program": "dft", "known_error": "In our tests on 74 crystals, 83 quadrupole couplings of various elements lay typically 10% from the measured ones, and within 25% four times in five, though small ones can be far off."}, "notes": ["The gradients are for atoms at rest. Vzz is the tensor's principal value of largest size. A coupling is the size of eQVzz/h, for the isotope's tabulated quadrupole moment Q (Stone, IAEA, INDC(NDS)-0833, 2021). A site's number counts its element's sites in the structure's order."], "caution": "Some of these results are doubtful; see the notes after them.", "structure": {"cell": {"a": 2.849, "c": 19.316}, "sites": [["Nb", "1a", 0, 0, 0], ["Nb", "2g", 0, 0, 0.1997], ["Nb", "2g", 0, 0, 0.3977], ["Rh", "2h", 0.5, 0.5, 0.0992], ["Rh", "2h", 0.5, 0.5, 0.2987], ["Zn", "1d", 0.5, 0.5, 0.5]], "relaxed_in": "r²SCAN", "starting_structure": "a calculated one from the Alexandria database"}, "values": {"sites": {"Nb1": {"Vzz_1e21_V_per_m2": -0.6, "asymmetry": 0.0, "Vzz_axis": "along c", "isotope": "93Nb", "quadrupole_coupling_size_MHz": 4.61, "highest_NQR_line_MHz": 0.769}, "Nb2": {"Vzz_1e21_V_per_m2": -2.39, "asymmetry": 0.0, "Vzz_axis": "along c", "isotope": "93Nb", "quadrupole_coupling_size_MHz": 18.5, "highest_NQR_line_MHz": 3.08}, "Nb3": {"Vzz_1e21_V_per_m2": 2.02, "asymmetry": 0.0, "Vzz_axis": "along c", "isotope": "93Nb", "quadrupole_coupling_size_MHz": 15.6, "highest_NQR_line_MHz": 2.6}, "Rh1": {"Vzz_1e21_V_per_m2": 3.29, "asymmetry": 0.0}, "Rh2": {"Vzz_1e21_V_per_m2": 4.33, "asymmetry": 0.0}, "Zn": {"Vzz_1e21_V_per_m2": -2.89, "asymmetry": 0.0, "isotope": "67Zn", "quadrupole_coupling_size_MHz": 8.53, "highest_NQR_line_MHz": 2.56}}}, "ground_state": {"method": "r²SCAN", "program": "dft", "energy_above_hull_meV_per_atom": 84, "magnetic_order": "none"}, "notes_on_the_results": {"notes": ["At Nb1, a coarser mesh of k-points changes the gradient by 10%.", "By Löwdin's projections, Nb1's d orbitals hold 4.23 electrons, and dxy + dx²−y² − (dxz + dyz)/2 − dz² is +0.18, with z along the axis of Vzz; Nb2's d orbitals hold 4.23 electrons, and dxy + dx²−y² − (dxz + dyz)/2 − dz² is +0.14, with z along the axis of Vzz; Nb3's d orbitals hold 4.49 electrons, and dxy + dx²−y² − (dxz + dyz)/2 − dz² is +0.17, with z along the axis of Vzz. These counts move charge from anions to cations, so they compare only between sites with like neighbours, and to about 0.03 electron. A positive imbalance makes Vzz more positive, but uneven p orbitals, which aren't counted, often outweigh it.", "At Rh1, Rh2 and Zn, a coarser mesh of k-points may change the gradient by up to a quarter, or by 0.04 × 10²¹ V/m² where it is small."]}, "run_times": {"this_property": ["r²SCAN single point with electric field gradients, 2 runs (10 atoms): 11 s (1,296 k-points) and 26 s (2,400 k-points) on 16 vCPUs.", "r²SCAN single point (10 atoms, 576 k-points): 43 s on 4 vCPUs (Intel Xeon).", "Together these used 13 vCPU-minutes."]}}